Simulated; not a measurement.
{"formula": "Cu2Au3Zn4", "space_group": "C2/m", "property": "relaxed structure and formation energy", "method": {"name": "r²SCAN", "program": "our DFT code", "known_error": "On alloys and other crystals with few anions or none in our tests, it missed measured formation enthalpies by 0.05 eV per atom and volumes by 1.5% on average. Its competing phases and elements may have used any of our builds. Put on one zero, their energies agreed within 0.13 meV per atom in nine of ten, but about one magnetic run in fifty ended in another state."}, "notes": ["A learned potential took the relaxation's first steps, and DFT finished it. No distortion of lower symmetry was looked for, except any that an order of spins or orbitals brings, so the crystal may be unstable against one.", "The values with spin–orbit coupling rest on a further run, with no atom moved. All the others leave it out. In our tests on six compounds, our DFT code and VASP differed by 0.01 eV per atom on average in the coupling's effect on the formation energy.", "The hull is built from a list of measured and predicted phases of these elements, in the same method. Most of those were relaxed by a learned potential and then loosely by DFT, which in a few left the potential's cell as it was.", "In our tests the cohesive energies of 22 transition metals missed by 0.4 eV per atom on average, and a compound carries its elements' errors in proportion.", "The states at the Fermi level are averaged over about 0.1 eV.", "A label such as Au1 counts that element's sites, in the structure's order.", "The formation energy is relative to fcc Cu, fcc Au and hcp Zn.", "Our list of phases has no other structure of this formula, so none was compared."], "values": {"formation_energy_eV_per_atom": -0.165, "energy_above_hull_meV_per_atom": 19, "cohesive_energy_eV_per_atom": 2.83, "band_gap_eV": 0.0, "states_at_fermi_level_per_eV_per_atom": 0.28, "unenhanced_sommerfeld_coefficient_mJ_per_K2_per_mol_of_atoms": 0.65, "density_g_per_cm3": 12.44, "volume_Å3_per_atom": 14.53, "magnetic_order": "none", "formation_energy_with_spin_orbit_eV_per_atom": -0.178, "band_gap_with_spin_orbit_eV": 0.0, "states_at_fermi_level_with_spin_orbit_per_eV_per_atom": 0.28, "dimensions_of_bonding": 3, "is_polar": false, "nearest_neighbours_Å": {"Au–Zn": 2.64, "Cu–Au": 2.68, "Cu–Zn": 2.68}, "neighbours": {"Cu": "5 Au (2 at 2.68, 2 at 2.69 and 1 at 2.97 Å) and 7 Zn at 2.68 to 2.86 Å [cuboctahedron]", "Au1": "4 Cu at 2.69 Å and 8 Zn (4 at 2.71, 2 at 2.74 and 2 at 2.77 Å) [cuboctahedron]", "Au2": "6 Zn (1 at 2.64, 3 at 2.70 and 2 at 2.82 Å), 3 Cu (2 at 2.68 and 1 at 2.97 Å) and 3 Au (1 at 2.85 and 2 at 2.86 Å) [cuboctahedron]", "Zn1": "3 Cu (2 at 2.69 and 1 at 2.86 Å), 6 Au (3 at 2.70, 1 at 2.74 and 2 at 2.82 Å) and 3 Zn (2 at 2.77 and 1 at 2.82 Å) [cuboctahedron]", "Zn2": "4 Au (1 at 2.64, 2 at 2.71 and 1 at 2.77 Å), 4 Cu (1 at 2.68, 2 at 2.72 and 1 at 2.76 Å) and 4 Zn (2 at 2.69 and 2 at 2.77 Å) [cuboctahedron]"}, "shortest_distances_of_other_pairs_Å": {"Cu–Cu": 3.79}, "lowest_mixture_of_other_formulas": [{"formula": "AuZn", "space_group": "P2_13", "share_of_atoms": 0.556, "formation_energy_eV_per_atom": -0.232, "structure_is_by_analogy": true}, {"formula": "CuAuZn2", "space_group": "I-4m2", "share_of_atoms": 0.222, "formation_energy_eV_per_atom": -0.172, "structure_is_from": "Alexandria"}, {"formula": "Cu3Zn", "space_group": "I4/mmm", "share_of_atoms": 0.222, "formation_energy_eV_per_atom": -0.076, "structure_is_by_analogy": true}], "energy_above_that_mixture_meV_per_atom": 19}, "structure": {"cell": {"a": 8.753, "b": 3.787, "c": 8.29, "beta": 107.89}, "sites": [["Cu", "4i", 0.3363, 0, 0.7849], ["Au", "2a", 0, 0, 0], ["Au", "4i", 0.3301, 0, 0.4244], ["Zn", "4i", 0.0066, 0, 0.3323], ["Zn", "4i", 0.3324, 0, 0.1067]], "relaxed_in": "r²SCAN", "before_relaxation": {"source": "a calculated one from the Alexandria database", "space_group": "C2/m", "cell": {"a": 8.991, "b": 3.768, "c": 8.474, "beta": 107.71}, "sites": [["Cu", "4i", 0.3352, 0, 0.786], ["Au", "2a", 0, 0, 0], ["Au", "4i", 0.3314, 0, 0.4243], ["Zn", "4i", 0.011, 0, 0.3337], ["Zn", "4i", 0.3325, 0, 0.1084]]}}, "notes_on_the_results": {"notes": ["The AuZn in the mixture lies 10 meV per atom below a measured form, which is in space group Pm-3m (COD 1510322).", "The CuAuZn₂ in the mixture lies 15 meV per atom below a measured form, which is in space group Fm-3m (COD 1510118).", "No lower state came from starting with parallel spins."]}, "run_times": {"relaxation_and_ground_state": ["The learned potential PET-MAD, first guess at the structure, which DFT may not use (9 atoms): 11 s on 4 vCPUs (AMD EPYC).", "Our DFT code, r²SCAN single point, 4 runs (9 atoms): from 13 s (240 k-points, light settings) to 24 s (240 k-points, spin-polarised, light settings) on 4 vCPUs (AMD EPYC), summing to 77 s.", "Our DFT code, r²SCAN single point (9 atoms, 675 k-points): 11 s on 16 vCPUs (AMD EPYC).", "Our DFT code, r²SCAN relaxation, 2 runs (9 atoms): 16 s (300 k-points, 6 steps) and 24 s (675 k-points, 5 steps) on 16 vCPUs (AMD EPYC).", "Our DFT code, r²SCAN single point with band energies (9 atoms, 384 k-points, bands at 467 k-points): 16 s on 16 vCPUs (AMD EPYC).", "Our DFT code, r²SCAN single point with density of states (9 atoms, 144 k-points, 1,152-point k-mesh for the density of states): 15 s on 16 vCPUs (AMD EPYC).", "Our DFT code, r²SCAN+SOC single point with density of states (9 atoms, 144 k-points, 1,152-point k-mesh for the density of states): 48 s on 16 vCPUs (AMD EPYC).", "Together these used 41 vCPU-minutes."]}}